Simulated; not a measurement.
{"formula": "CoGa2S4", "space_group": "I-4", "property": "altermagnetism and spin splitting", "method": {"name": "r²SCAN", "program": "dft", "known_error": "Its classing of a given order agreed with a second analysis for all 137 antiferromagnets in our tests, so it is as sure as the calculated order and structure."}, "notes": ["In the calculated order, spins are opposed in half of the Co–Co pairs at 5.27 Å and in half at 6.40 Å. The real crystal's pattern can be another.", "The remaining notes are on the crystal's structure and ground state.", "r²SCAN can choose the wrong magnetic order, or give one to a crystal that really has none."], "caution": "The crystal's structure or ground state is in some doubt; see the notes after the results.", "values": {"is_altermagnet": false, "largest_spin_moment_within_a_sphere_μB": 2.34}, "structure": {"cell": {"a": 5.275, "c": 10.403}, "sites": [["Co", "2a", 0, 0, 0], ["Ga", "2b", 0, 0, 0.5], ["Ga", "2c", 0, 0.5, 0.25], ["S", "8g", 0.2452, 0.2546, 0.872]], "relaxed_in": "r²SCAN", "starting_structure": "a calculated one from the Materials Project"}, "ground_state": {"method": "r²SCAN", "program": "dft", "energy_above_hull_meV_per_atom": 0, "magnetic_order": "antiferromagnetic"}, "notes_on_the_results": {"notes": ["It isn't an altermagnet, since a translation takes one spin's atoms to the other's, which makes the two spins' bands the same at every k-point. None of the orders that were searched is one.", "The remaining notes are on the crystal's structure and ground state.", "Without a U, the gap in r²SCAN of a compound with moments on an open d shell can be several times too narrow."]}}